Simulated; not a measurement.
{"formula": "Ba2Sb3", "space_group": "P2_1/c", "property": "orbital make-up of the electronic states", "method": {"name": "r²SCAN+rVV10, with Löwdin's projections of the states", "program": "our DFT code", "known_error": "In our tests on 61 crystals, our DFT code and VASP agreed within 0.05 eV on a centre and 1 point on a share nine times in ten, but another choice of orbitals often changes a share by 10 to 60% of itself, and typically moves a centre by 0.1 eV, or by 0.3 for an early metal's d and 0.7 for a metal's p."}, "notes": ["Our DFT code projects the states on free atoms' orbitals, made orthogonal by Löwdin's method, and our own script averages over energy, so counts and shares are approximate.", "A shell's centre is the mean energy of the middle 80% of its filled states, over all its element's atoms, and its marks are the means around their 10% and 90% points. Its count includes its share of the bonds, so a formally empty shell has one too.", "Energies are from the valence-band top, and states are counted down to −17 eV. A shell may have gaps between its marks, so its centre is a mean and needn't be a level. Weight in a distant band can pull a mark far out, and the centre too.", "The shares of the highest filled and the lowest empty state are means over any states that are degenerate with them. Those within 0.3 eV can differ, since a flatter band nearby can outweigh that state.", "The rest of the states lies in shells that aren't named, such as most elements' outer s, or in no orbital, as between the atoms. Most metals' empty p shells aren't projected on, so their neighbours' counts and shares take in part of that weight.", "The empty d shell of Ba is projected on for the shares, and not for the counts.", "The d shell of Ba is wide enough to take in part of the neighbours' states, so its weight in the filled states can be too high.", "These states are calculated without spin–orbit coupling, which would split Ba 5p and Sb 5p.", "The remaining notes are on the crystal's structure and ground state.", "Without spin–orbit coupling, a narrow gap in r²SCAN+rVV10 of a compound of Sb, Te, Hg or Tl can be too wide as well as too narrow."], "caution": "The crystal's structure or ground state is in some doubt; see the notes after the results.", "values": {"filled_shells": {"Ba 5p": {"electrons_per_atom": 6.0, "centre_eV": -13.56, "lower_mark_eV": -13.8, "upper_mark_eV": -13.1}, "Sb 5s": {"electrons_per_atom": 1.8, "centre_eV": -8.69, "lower_mark_eV": -10.5, "upper_mark_eV": -5.7}, "Sb 5p": {"electrons_per_atom": 4.0, "centre_eV": -1.92, "lower_mark_eV": -5.0, "upper_mark_eV": -0.5}}, "shares_within_0.3_eV_of_the_valence_band_top_percent": {"Sb 5p": 73, "Ba 5d": 19, "Sb 5s": 3, "the rest": 4}, "shares_within_0.3_eV_of_the_conduction_band_bottom_percent": {"Sb 5p": 47, "Ba 5d": 39, "Sb 5s": 8, "the rest": 6}, "shares_of_the_highest_filled_state_percent": {"Sb 5p": 79, "Ba 5d": 14, "Sb 5s": 4, "the rest": 4}, "shares_of_the_lowest_empty_state_percent": {"Sb 5p": 47, "Ba 5d": 33, "Sb 5s": 12, "the rest": 8}}, "structure": {"cell": {"a": 6.969, "b": 13.516, "c": 15.881, "beta": 90.25}, "sites": [["Ba", "4e", 0.024, 0.2273, 0.2387], ["Ba", "4e", 0.2478, 0.6229, 0.0077], ["Ba", "4e", 0.2514, 0.126, 0.9922], ["Ba", "4e", 0.4731, 0.5246, 0.2446], ["Sb", "4e", 0.0007, 0.0205, 0.6683], ["Sb", "4e", 0.1024, 0.5484, 0.6581], ["Sb", "4e", 0.2416, 0.1162, 0.4197], ["Sb", "4e", 0.2599, 0.6336, 0.4287], ["Sb", "4e", 0.411, 0.7056, 0.6652], ["Sb", "4e", 0.4935, 0.2295, 0.6593]], "relaxed_in": "r²SCAN+rVV10", "starting_structure": "a calculated one from the Materials Project"}, "ground_state": {"method": "r²SCAN+rVV10", "program": "our DFT code", "energy_above_hull_meV_per_atom": 0, "magnetic_order": "none"}, "notes_on_the_results": {"notes": ["The highest energy at which Ba 5p holds most of the states is −13.31 eV, and the next band begins 2.50 eV above that.", "The remaining notes are on the crystal's structure and ground state.", "Learned potentials relaxed some other structures of this formula and put them higher, and DFT didn't calculate them, so one may still be lower."]}, "run_times": {"this_property": ["Our DFT code, r²SCAN+rVV10 single point with density of states, 2 runs (40 atoms, 45 k-points, 128-point k-mesh for the density of states): 11 to 12 min each on 16 vCPUs (AMD EPYC).", "Of these, the runs added for the analysis of the shells (methods run: r²SCAN+rVV10) used 2.9 vCPU-hours.", "Of these, the runs added for the analysis of the band edges (methods run: r²SCAN+rVV10) used 3.1 vCPU-hours.", "A calculation may also rest on runs that weren't added for it."]}}